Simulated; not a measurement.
{"material": "amorphous Hf₅₇Ta₄₃ oxide", "nominal_atomic_percent": {"Hf": 17.73, "O": 68.9, "Ta": 13.37}, "how_its_cells_were_made": "The learned potential PET-MAD-S 1.6 cooled 6 melts of about 102 atoms (starting temperature 4300 to 4500 K) at 94 to 99 K/ps, with its pressure corrected to DFT's, to 45% of their starting temperature, and then to 300 K in a few ps. VASP, in r²SCAN+rVV10 without spin, then relaxed each glass's atoms and volume at 0 K. Springs kept the hot anions from pairing. So fast a quench leaves more disorder than a real glass has, and the composition may really crystallise or unmix.", "cell": "Number 5 of 6. One cell's values scatter about the glass's.", "atoms_in_the_cell": {"Hf": 18, "O": 71, "Ta": 14}, "structure": {"method": "A learned potential's quench, last relaxed in r²SCAN+rVV10 by our DFT code.", "cubic_cell_side_angstrom": 11.076, "positions_angstrom": {"Hf": [[1.72, 9.2, 5.76], [0.2, 2.62, 8.83], [0.96, 10.56, 10.86], [3.5, 8.91, 3.0], [8.59, 11.01, 10.1], [1.33, 6.25, 4.3], [9.33, 4.47, 3.22], [5.7, 6.2, 8.5], [0.56, 5.82, 7.73], [4.09, 3.81, 3.21], [1.68, 2.92, 5.98], [9.41, 7.54, 5.0], [7.39, 7.93, 10.96], [5.27, 3.95, 6.26], [3.09, 4.42, 9.54], [0.29, 7.74, 1.3], [7.17, 1.69, 3.64], [1.51, 4.22, 1.24]], "O": [[4.85, 0.55, 0.12], [8.86, 4.08, 5.1], [0.19, 5.77, 0.74], [4.94, 5.28, 2.08], [7.05, 5.02, 7.31], [9.3, 7.31, 0.57], [4.03, 2.72, 10.03], [4.38, 4.59, 7.94], [5.93, 2.4, 7.76], [5.53, 7.61, 10.19], [8.56, 2.73, 7.5], [6.22, 2.31, 5.35], [0.12, 2.24, 6.91], [10.92, 9.76, 1.49], [4.58, 10.54, 2.73], [7.05, 1.3, 10.05], [6.46, 10.74, 6.44], [1.7, 7.64, 2.74], [10.17, 4.44, 8.45], [8.07, 9.63, 0.69], [5.82, 4.58, 4.23], [9.19, 8.58, 3.25], [10.4, 10.27, 9.9], [1.69, 4.0, 7.99], [4.9, 7.53, 3.87], [5.29, 2.12, 2.74], [4.98, 5.28, 10.15], [8.45, 2.71, 2.48], [9.8, 6.18, 6.6], [2.97, 5.38, 0.42], [10.46, 6.09, 3.64], [7.42, 10.89, 3.13], [3.95, 7.25, 8.11], [9.25, 4.05, 0.13], [2.34, 11.02, 1.52], [9.86, 1.83, 10.06], [10.56, 6.71, 9.23], [7.81, 6.24, 9.78], [8.43, 1.26, 5.17], [2.64, 7.11, 5.65], [10.17, 0.32, 3.35], [1.24, 10.8, 6.77], [2.28, 4.88, 3.12], [0.37, 1.29, 1.1], [7.85, 5.41, 2.44], [6.14, 8.11, 7.24], [5.1, 6.08, 6.16], [2.02, 6.22, 9.2], [4.55, 0.13, 8.52], [8.85, 0.73, 0.99], [7.65, 9.22, 9.32], [0.94, 4.88, 5.76], [2.98, 2.67, 1.83], [6.34, 7.22, 1.52], [3.18, 9.29, 7.35], [3.6, 3.59, 5.16], [2.98, 1.78, 7.07], [3.76, 8.04, 1.16], [0.29, 7.97, 5.08], [1.27, 3.53, 10.46], [1.05, 7.98, 7.62], [3.71, 9.29, 5.03], [1.41, 1.84, 4.16], [2.51, 9.95, 9.61], [10.85, 3.51, 2.19], [8.85, 8.91, 6.32], [1.7, 10.1, 3.84], [7.54, 6.81, 4.7], [1.44, 1.01, 9.31], [8.36, 0.14, 7.98], [1.27, 8.34, 10.79]], "Ta": [[7.44, 1.39, 6.71], [4.64, 6.51, 0.6], [9.6, 5.81, 10.48], [5.33, 1.55, 9.41], [6.37, 6.23, 3.36], [8.8, 4.51, 6.93], [4.4, 7.8, 6.15], [2.35, 8.12, 8.91], [9.78, 2.35, 0.89], [2.63, 0.18, 7.99], [7.48, 9.5, 7.39], [0.9, 0.52, 2.96], [8.96, 10.18, 2.34], [4.06, 0.92, 1.67]]}}, "density": {"method": "The volume that VASP's r²SCAN+rVV10 gave after the learned potential's quench.", "known_error": "It was 4% from the measured density (root mean square) in 45 oxide glasses and dense films.", "g_per_cm3": 8.41}, "thermal_conductivity": {"method": "Calculated by the harmonic theory of Allen and Feldman, in r²SCAN+rVV10 without spin, by our plane-wave PAW DFT code. That relaxed the cell's atoms again at its volume, to 0.003 eV/Å, and found its force constants by perturbation theory, at 500 eV and Γ. They were interpolated to 4×4×4 wavevectors, with the long-ranged forces of the Born charges. A mode's diffusivity sums its couplings to the others by the heat flux, and we gave that sum's delta function a Gaussian's standard deviation of 1.1 meV, which is four spacings of the lower half of the modes. The modes have Bose–Einstein statistics, and the structure is frozen at every temperature. Anharmonicity, the long free paths of sound waves, any electrons' heat and a film's interfaces are left out.", "known_error": "It usually reads low, and it failed its check on films. For about 55 bulk oxide glasses at room temperature, it gave a median 0.8 of the measured value, and 0.65 to 1.1 for eight in ten. About a quarter of those were measured as diffusivities, which we multiplied by our own heat capacities. For 19 oxide and nitride films the median was 0.8 too, but that range was 0.5 to 1.6, and it predicted the changes between one laboratory's films no better than assuming none. In–Zn and In–Ga–Zn oxides read 0.45 to 0.75, and no oxide of Hf or Zr could be checked. Other temperatures are nearly unchecked, and the cold values can be much lower still, as Si₃N₄'s was at 100 K.", "at_300_k_w_per_m_k": 0.724, "along_x_y_and_z_at_300_k_w_per_m_k": [0.676, 0.744, 0.753], "by_temperature_w_per_m_k": {"100 K": 0.359, "150 K": 0.49, "200 K": 0.591, "250 K": 0.667, "300 K": 0.724, "400 K": 0.798, "500 K": 0.841, "600 K": 0.867}}, "dielectric_response": {"method": "Perturbation theory in r²SCAN+rVV10 by our DFT code, on a shifted 2×2×2 mesh, with the ions' part from the harmonic modes at Γ. One soft mode can dominate that part in a cell.", "known_error": "These weren't themselves checked against measurements. In 356 oxide cells both constants were a median 2% above those of a method in VASP, whose static constant erred by about 25% against measured oxides. That one was 1.6 to 1.8 times too high for five of nine films with much La or Zr, and only 0.4 to 0.6 of the four highest measured constants, those of Nb₂O₅, SrTa₂O₆, LaLuO₃ and a bismuth borate.", "electronic_dielectric_constant": 4.25, "static_dielectric_constant": 17.9, "mean_born_charges_e": {"Hf": 5.2, "O": -2.45, "Ta": 5.75}}, "run_times": ["r²SCAN+rVV10 relaxation, perturbation theory with a field and Allen–Feldman sums in our DFT code (103 atoms): 809 s on 16 vCPUs (AMD EPYC)."]}